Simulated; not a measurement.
{"formula": "KBr", "space_group": "Fm-3m", "property": "an insulator's quasiparticle gap, as photoemission measures it", "method": {"name": "G₀W₀, starting from the crystal as relaxed in r²SCAN+rVV10", "program": "dft", "settings": {"start": "HSE06"}, "as_run": ["G₀W₀ from HSE06, by the DFT code, on the structure that r²SCAN+rVV10 relaxed in the DFT code, with the screening's full dependence on frequency and without spin–orbit coupling or phonons."], "by_quantity": ["band gap, least direct gap: G₀W₀ from HSE06"], "in_general": "One step of many-body perturbation theory corrects a starting functional's band edges for screened exchange and correlation. Excitons, phonons and spin–orbit coupling, which usually lower absorption edges, are left out. Started from r²SCAN it averaged 0.1 eV above 24 simple solids' measured gaps, and started from HSE06 0.3, scattering by 0.2. From r²SCAN, shallow filled d levels left gaps too narrow, by 1.4 eV in CuCl and 0.5 in ZnO, probably partly because our basis is incomplete. The DFT code calculates the quasiparticle levels. Our own scripts extrapolate them in plane waves and k-points, interpolate the corrections onto the crystal's denser bands, and for heavy atoms may estimate spin–orbit coupling from its effect in r²SCAN."}, "notes": ["G₀W₀ from HSE06, by the DFT code, on the structure that r²SCAN+rVV10 relaxed in the DFT code, with the screening's full dependence on frequency and without spin–orbit coupling or phonons."], "values": {"band_gap_by_G₀W₀_from_HSE06_in_eV": 7.71, "least_direct_gap_by_G₀W₀_from_HSE06_in_eV": 7.71, "excess_of_the_least_direct_gap_over_the_band_gap_by_G₀W₀_from_HSE06_in_eV": 0}, "structure": {"cell": {"a": 6.54}, "sites": [["K", "4a", 0, 0, 0], ["Br", "4b", 0.5, 0.5, 0.5]], "relaxed_in": "r²SCAN+rVV10", "starting_structure": "a measured one from the Crystallography Open Database"}, "notes_on_the_results": {"notes": ["Band gap by G₀W₀: 7.71 eV, direct, at Γ.", "In HSE06, G₀W₀'s two edge states lie 5.68 eV apart. With bare exact exchange in place of HSE06's exchange and correlation they would lie 12.1 eV apart, so screening takes back 4.4 eV. The quasiparticles' weights Z are 0.83 at the top and 0.88 at the bottom.", "Convergence: 64 k-points, with the screening and the empty bands cut off at 100 eV, give an unconverged 7.49 eV. Extrapolating the mesh, from 27 and 64 points, changes that by −0.02 eV. Extrapolating the basis, by runs with harder PAW files and cutoffs of up to 400 eV on a coarser mesh, from r²SCAN, and by a remainder that is fitted to higher cutoffs in small cells, changes it by +0.24 eV. The numerical error is about ±0.07 eV, mostly from the basis.", "Spin–orbit coupling narrows r²SCAN's gap by 0.16 eV."], "on_the_method": {"caveats": ["The numerical error is about ±0.07 eV, mostly from the basis."], "uncertainty_of_the_calculation": {"band gap": "0.07 eV"}}}, "run_times": {"this_calculation": ["G₀W₀@HSE06 quasiparticle energies with their ground state, 2 runs (2 atoms, 167 bands, 100 eV screening cutoff): 14 s (3×3×3 k-mesh) and 23 s (4×4×4 k-mesh) on 4 vCPUs (Intel Xeon).", "G₀W₀@r²SCAN quasiparticle energies with their ground state, 4 runs (2 atoms, 2×2×2 k-mesh): from 2 s (167 bands, 100 eV screening cutoff) to 1.8 min (1,283 bands, 400 eV screening cutoff) on 4 vCPUs (Intel Xeon), summing to 2.4 min.", "r²SCAN+rVV10 single point with band energies (2 atoms, 5×5×5 k-mesh, bands at 7 k-points): 2 s on 4 vCPUs (Intel Xeon).", "r²SCAN single point, 2 runs (2 atoms): 1 s (5×5×5 k-mesh) and 2 s (8×8×8 k-mesh) on 4 vCPUs (Intel Xeon).", "r²SCAN single point with band energies, 2 runs (2 atoms, 5×5×5 k-mesh): 1 s (bands at 47 k-points) and 1 s (bands at 2 k-points) on 4 vCPUs (Intel Xeon).", "r²SCAN+SOC single point with band energies (2 atoms, 5×5×5 k-mesh, with a search for the band edges over many further k-points): 4 s on 4 vCPUs (Intel Xeon).", "Together these used 13 vCPU-minutes."]}}